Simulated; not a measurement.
{"formula": "ScPtZn", "space_group": "Cmcm", "property": "core-level binding energy in X-ray photoemission", "of": {"line": "Sc 2p3/2"}, "method": {"name": "HSE06 without the valence electrons' spin–orbit coupling, with a core electron lifted to the Fermi level on one atom in a supercell of 36 atoms, and the valence electrons relaxed (ΔSCF)", "program": "dft", "known_error": "In our tests without moments, this calculation in HSE06 missed 25 measured lines of B to Ti by 0.45 eV on average, mostly on the low side."}, "notes": ["The energies are the calculation's own, with no measured line to set their scale. In the supercell, the DFT code's search for a lower state of the electrons was off. Satellites, vibrations and surfaces are left out."], "caution": "The crystal's structure or ground state is in some doubt; see the notes after the results.", "structure": {"cell": {"a": 4.232, "b": 9.251, "c": 5.241}, "sites": [["Sc", "4c", 0, 0.29, 0.25], ["Pt", "4c", 0, 0.599, 0.25], ["Zn", "4a", 0, 0, 0]], "relaxed_in": "r²SCAN", "starting_structure": "a calculated one from the Materials Project"}, "values": {"binding_energy_from_the_fermi_level_eV": 398.61, "counted_from": "the Fermi level"}, "ground_state": {"method": "r²SCAN", "program": "dft", "energy_above_hull_meV_per_atom": 0, "magnetic_order": "none"}, "notes_on_the_results": {"notes": ["The same calculation in plain r²SCAN gives 401.05 eV. Part of that difference is the core's own, and alike in all of the element's crystals.", "The remaining notes are on the crystal's structure and ground state.", "Learned potentials relaxed some other structures of this formula and put them higher, and DFT didn't calculate them, so one may still be lower."]}, "run_times": {"this_property": ["HSE06 single point (6 atoms, 240 k-points): 94 s on 16 vCPUs (AMD EPYC).", "HSE06 ΔSCF core-level binding energy from a ground state and a spin-polarised core-hole run (36 atoms, 45 k-points): 50 min on 32 vCPUs (AMD EPYC).", "r²SCAN single point (6 atoms, 270 k-points): 13 s on 4 vCPUs (AMD EPYC).", "r²SCAN ΔSCF core-level binding energy from a ground state and a spin-polarised core-hole run (36 atoms, 45 k-points): 2.1 min on 16 vCPUs (AMD EPYC).", "Together these used 28 vCPU-hours."]}}